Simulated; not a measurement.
{"formula": "CoGa2S4", "space_group": "I-4", "property": "shifts of the vibrations at Γ with pressure", "method": {"name": "harmonic modes at Γ, from force constants by displacements in r²SCAN, in cells with 2% less and more volume, with the shape and atoms relaxed, in the same magnetic order", "program": "The DFT code, with our own scripts for the modes and their slopes", "known_error": "We haven't tested a magnet's slopes against measurement, but in 14 insulators without moments, half of 62 measured slopes, all under 10 cm⁻¹ per GPa, were met within 0.4."}, "notes": ["A Grüneisen parameter is −d ln ν/d ln V, and a slope is that times the frequency over the bulk modulus, both at zero pressure and 0 K.", "In our tests, two codes' Grüneisen parameters differed by up to 0.15 for lines above 170 cm⁻¹, and mostly by up to 0.4 for those from 90 to 150, and none under 90 was compared. For a line near 90 cm⁻¹ that pressure softens fast, they were −5.9 and −4.4.", "Polar modes are taken at their transverse frequencies.", "The magnetic order lowers the symmetry, and so splits some lines. Their means are given.", "The remaining notes are on the crystal's structure and ground state.", "r²SCAN can choose the wrong magnetic order, or give one to a crystal that really has none."], "caution": "The crystal's structure or ground state is in some doubt; see the notes after the results.", "values": {"highest_mode_slope_cm-1_per_GPa": 8.2, "highest_mode_gruneisen_parameter": 1.16, "least_gruneisen_parameter_of_modes_from_50_cm-1": -0.1, "modes": [{"frequency_cm-1": 122, "symmetry": "E", "allowed_in": "Raman and infrared", "gruneisen_parameter": -0.1, "slope_cm-1_per_GPa": -0.2, "kinetic_energy_and_motion": "Ga 51%, S 33%, Co 16%"}, {"frequency_cm-1": 128, "symmetry": "B", "allowed_in": "Raman and infrared", "gruneisen_parameter": 0.3, "slope_cm-1_per_GPa": 0.8, "kinetic_energy_and_motion": "Co 43%, Ga 39%, S 18%"}, {"frequency_cm-1": 142, "symmetry": "E", "allowed_in": "Raman and infrared", "gruneisen_parameter": 0.2, "slope_cm-1_per_GPa": 0.5, "kinetic_energy_and_motion": "Ga 40%, S 34%, Co 26%"}, {"frequency_cm-1": 172, "symmetry": "B", "allowed_in": "Raman and infrared", "gruneisen_parameter": 0.1, "slope_cm-1_per_GPa": 0.3, "kinetic_energy_and_motion": "Ga 64%, S 36%"}, {"frequency_cm-1": 227, "symmetry": "A", "allowed_in": "Raman", "gruneisen_parameter": 1.25, "slope_cm-1_per_GPa": 5.6, "kinetic_energy_and_motion": "S 100%"}, {"frequency_cm-1": 273, "symmetry": "E", "allowed_in": "Raman and infrared", "gruneisen_parameter": 1.26, "slope_cm-1_per_GPa": 6.8, "kinetic_energy_and_motion": "S 47%, Co 32%, Ga 21%; stretches Co–S"}, {"frequency_cm-1": 295, "symmetry": "B", "allowed_in": "Raman and infrared", "gruneisen_parameter": 1.02, "slope_cm-1_per_GPa": 5.9, "kinetic_energy_and_motion": "S 43%, Co 30%, Ga 27%"}, {"frequency_cm-1": 309, "symmetry": "A", "allowed_in": "Raman", "gruneisen_parameter": 0.86, "slope_cm-1_per_GPa": 5.2, "kinetic_energy_and_motion": "S 100%"}, {"frequency_cm-1": 329, "symmetry": "E", "allowed_in": "Raman and infrared", "gruneisen_parameter": 0.96, "slope_cm-1_per_GPa": 6.2, "kinetic_energy_and_motion": "S 66%, Ga 28%; stretches Ga–S"}, {"frequency_cm-1": 351, "symmetry": "B", "allowed_in": "Raman and infrared", "gruneisen_parameter": 0.58, "slope_cm-1_per_GPa": 4.0, "kinetic_energy_and_motion": "S 79%, Ga 16%; stretches Ga–S"}, {"frequency_cm-1": 353, "symmetry": "A", "allowed_in": "Raman", "gruneisen_parameter": 0.63, "slope_cm-1_per_GPa": 4.4, "kinetic_energy_and_motion": "S 100%; stretches Ga–S"}, {"frequency_cm-1": 354, "symmetry": "E", "allowed_in": "Raman and infrared", "gruneisen_parameter": 0.77, "slope_cm-1_per_GPa": 5.4, "kinetic_energy_and_motion": "S 81%, Ga 18%; stretches Ga–S"}, {"frequency_cm-1": 359, "symmetry": "B", "allowed_in": "Raman and infrared", "gruneisen_parameter": 1.16, "slope_cm-1_per_GPa": 8.2, "kinetic_energy_and_motion": "S 84%; stretches Ga–S and Co–S"}], "bulk_modulus_GPa": 51, "percent_change_of_axes_for_1_percent_of_volume": {"a": 0.36, "c": 0.27}}, "structure": {"cell": {"a": 5.275, "c": 10.401}, "sites": [["Co", "2a", 0, 0, 0], ["Ga", "2b", 0, 0, 0.5], ["Ga", "2c", 0, 0.5, 0.25], ["S", "8g", 0.2452, 0.2546, 0.872]], "relaxed_in": "r²SCAN", "starting_structure": "a calculated one from the Materials Project"}, "ground_state": {"method": "r²SCAN", "program": "dft", "energy_above_hull_meV_per_atom": 0, "magnetic_order": "antiferromagnetic"}, "notes_on_the_results": {"notes": ["A separate calculation of its harmonic spectrum, by frozen waves, found no imaginary mode at its own wavevectors.", "The remaining notes are on the crystal's structure and ground state.", "Without a U, the gap in r²SCAN of a compound with moments on an open d shell can be several times too narrow."]}, "run_times": {"this_property": ["r²SCAN relaxation in a fixed cell, 9 runs (14 atoms, 140 k-points, spin-polarised): from 34 s to 65 s (both of those: 4 steps) on 16 vCPUs, summing to 7.5 min.", "r²SCAN finite-difference Γ-point phonons with their ground state, 3 runs (14 atoms, 60 k-points, spin-polarised): 5.8 to 12 min each on 16 vCPUs (AMD EPYC), summing to 24 min.", "Together these used 8.3 vCPU-hours."]}}